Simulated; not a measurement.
{"formula": "CaLa4Y3Se8", "space_group": "R-3m", "property": "plasma frequency and Fermi velocity", "method": {"name": "r²SCAN+rVV10", "program": "The DFT code and BoltzTraP2 26.3.1", "known_error": "In our tests on 28 metals, its plasma frequencies missed the measured ones by 13% in the median and were mostly too high, most of all in the magnets Fe and FeSn, at 1.7 and 2.6 times the measured."}, "notes": ["BoltzTraP2 interpolated the bands from 8672 irreducible k-points. The sums over the Fermi surface are at 300 K, without spin–orbit coupling. The plasma frequency is Drude's, unscreened. All electrons are taken to have one mean free path λ, which isn't calculated. Correlations that make electrons heavier are left out."], "structure": {"cell": {"a": 8.32, "c": 20.806}, "sites": [["Ca", "3a", 0, 0, 0], ["La", "3b", 0, 0, 0.5], ["La", "9d", 0.5, 0, 0.5], ["Y", "9e", 0.5, 0, 0], ["Se", "6c", 0, 0, 0.2565], ["Se", "18h", 0.1661, 0.8339, 0.5897]], "relaxed_in": "r²SCAN+rVV10", "starting_structure": "a calculated one from the Alexandria database"}, "values": {"plasma_frequency_eV": 4.36, "rms_fermi_velocity_1e5_m_per_s": 6.04, "resistivity_times_mean_free_path_1e-16_ohm_m2": 16.8, "lowest_plasma_frequency_eV": 4.31, "highest_plasma_frequency_eV": 4.47, "resistivity_times_mean_free_path_along_best_axis_1e-16_ohm_m2": 16.2, "resistivity_times_mean_free_path_along_worst_axis_1e-16_ohm_m2": 17.2}, "ground_state": {"method": "r²SCAN+rVV10", "program": "dft", "energy_above_hull_meV_per_atom": 14, "magnetic_order": "none"}, "notes_on_the_results": {"notes": ["The plasma frequency is 4.31 eV in the ab plane and 4.47 along c, with a root mean square of 4.36. On their own k-mesh, these sums have 0.52 states per eV and atom at the Fermi level.", "The resistivity times λ is 17.2 × 10⁻¹⁶ Ω m² in the ab plane and 16.2 along c, with a harmonic mean of 16.8."]}, "run_times": {"this_property": ["r²SCAN+rVV10 single point with band energies, 21 runs (16 atoms, 5×5×5 k-mesh): from 13 s (bands at 32 k-points) to 4.5 min (bands at 1,239 k-points) on 16 vCPUs, summing to 44 min.", "BoltzTraP2, band interpolation and Boltzmann transport, 6 runs (16 atoms, 8 bands): from 4 s (32 irreducible k-points) to 58 s (3,009 irreducible k-points) on 4 vCPUs (AMD EPYC), summing to 84 s.", "BoltzTraP2, band interpolation and Boltzmann transport (16 atoms, 8 bands, 8,672 irreducible k-points): 4.9 min on 32 vCPUs (Intel Xeon).", "Together these used 15 vCPU-hours."]}}